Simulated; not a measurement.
{"formula": "NaZn(CO3)(OH)", "space_group": "Pc", "property": "band gap", "method": {"name": "HSE06, without phonons or spin–orbit coupling, but for the values that name the coupling", "program": "dft"}, "values": {"band_gap_eV": 5.62, "gap_type": "direct", "valence_top_at": "Γ", "conduction_bottom_at": "Γ", "least_direct_gap_eV": 5.62, "band_gap_with_spin_orbit_eV": 5.62}, "structure": {"cell": {"a": 3.36, "b": 5.452, "c": 9.245, "beta": 98.29}, "sites": [["Na", "2a", 0, 0.1647, 0], ["Zn", "2a", 0.4215, 0.3421, 0.3855], ["H", "2a", 0.8173, 0.0871, 0.2593], ["C", "2a", 0.4619, 0.2862, 0.6756], ["O", "2a", 0.3901, 0.4725, 0.5891], ["O", "2a", 0.4553, 0.313, 0.8143], ["O", "2a", 0.5397, 0.0774, 0.6235], ["O", "2a", 0.907, 0.1859, 0.3466]], "relaxed_in": "r²SCAN", "starting_structure": "a calculated one from the Open Quantum Materials Database"}, "ground_state": {"method": "r²SCAN", "program": "dft", "energy_above_hull_meV_per_atom": 0, "band_gap_eV": 4.26, "magnetic_order": "none"}, "notes_on_the_results": {"notes": ["Spin–orbit coupling doesn't change the gap in r²SCAN on this structure, and so is taken not to change HSE06's."], "on_the_method": {"known_error": "In our tests on crystals other than halides to which it gave 4 to 6 eV, HSE06 missed 14 measured band gaps by 0.4 eV on average, nearly always too narrow, and 28 edges of absorption by as much, either way."}}, "run_times": {"this_property": ["HSE06 single point with band energies (16 atoms, 36 k-points, bands at 8 k-points): 23 s on 16 vCPUs (AMD EPYC).", "r²SCAN+SOC single point with band energies (16 atoms, 60 k-points, with a search for the band edges over many further k-points): 25 s on 16 vCPUs (AMD EPYC).", "Together these used 13 vCPU-minutes.", "Of these, the runs added for a study of the band edges with spin–orbit coupling (methods run: r²SCAN+SOC) used 6.7 vCPU-minutes.", "A calculation may also rest on runs that weren't added for it."]}}